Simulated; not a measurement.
{"formula": "CaIrO3", "space_group": "Cmcm", "property": "the elastic constants, and the bulk, shear and Young's moduli, in a hybrid", "method": {"name": "small strains in a hybrid, starting from the crystal as relaxed in HSEsol", "program": "dft", "run_in": "HSEsol", "in_general": "The crystal is strained slightly along each independent direction, in the hybrid that relaxed it and its own magnetic order. Each cell's atoms are relaxed on a coarse k-mesh, and r²SCAN's change of stress on a fine one corrects for that, except in a magnetic or correlated insulator, or where a strain nearly closes r²SCAN's gap. The moduli are Hill's means at 0 K. The DFT code relaxes the crystal and each strained cell's atoms, and gives the stresses. Our own scripts combine them and fit the constants."}, "caution": "Some of these results are doubtful; see the notes after them.", "values": {"bulk_modulus_in_GPa": null, "shear_modulus_in_GPa": null, "Young's_modulus_in_GPa": null}, "structure": {"cell": {"a": 3.141, "b": 9.731, "c": 7.172}, "sites": [["Ca", "4c", 0, 0.2477, 0.25], ["Ir", "4a", 0, 0, 0], ["O", "4c", 0, 0.9217, 0.25], ["O", "8f", 0, 0.3752, 0.549]], "relaxed_in": "HSEsol", "starting_structure": "a measured one from the Crystallography Open Database"}, "notes_on_the_results": {"notes": ["There are no reliable elastic constants in HSEsol. A strained cell lies 2.7 meV per atom higher than it would if its stress were linear in the strain, so the stresses give no reliable elastic constants. That can happen where a strain lets an open shell's orbitals or spins settle into another state, or where the crystal is near an instability.", "A linear fit to the stresses all the same gives, in GPa, C₁₁ = 459, C₁₂ = 110, C₁₃ = 106, C₂₂ = 254, C₂₃ = 132, C₃₃ = 365, C₄₄ = 74.1, C₅₅ = 57.4, C₆₆ = −4.9 (atoms relaxed under strains of about 1%, x along a and y in the plane of a and b, averaged over magnetic domains). By those the crystal would be mechanically unstable. These numbers may be far off, and don't count as results."]}, "run_times": {"this_calculation": ["HSEsol relaxation in a fixed cell for the elastic constants, 9 runs (20 atoms, 60 k-points, spin-polarised): from 27 min (9 steps) to 80 min (13 steps) on 16 vCPUs, summing to 6.9 h.", "HSEsol relaxation in a fixed cell for the elastic constants, with its SCF unconverged, 2 runs (20 atoms, 60 k-points, spin-polarised): 2.5 to 4.0 min each on 16 vCPUs (AMD EPYC).", "Together these used 112 vCPU-hours."]}}